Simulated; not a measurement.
{"formula": "RaCO3", "space_group": "Pnma", "property": "band gap", "method": {"name": "HSE06, without phonons or spin–orbit coupling, but for the values that name the coupling", "program": "dft"}, "notes": ["The change that spin–orbit coupling makes to the gap is from HSE06 made self-consistent with it.", "The remaining notes are on the crystal's structure and ground state.", "Nearly all the compounds of Ra from which the hull is built are copies of like elements' compounds, so a missing competing phase is likelier than usual."], "values": {"band_gap_eV": 6.23, "gap_type": "direct", "valence_top_at": "Γ", "conduction_bottom_at": "Γ", "least_direct_gap_eV": 6.23, "band_gap_with_spin_orbit_eV": 6.23, "least_direct_gap_with_spin_orbit_eV": 6.23}, "structure": {"cell": {"a": 6.639, "b": 5.442, "c": 9.173}, "sites": [["Ra", "4c", 0.2462, 0.25, 0.0837], ["C", "4c", 0.0782, 0.25, 0.7446], ["O", "4c", 0.0842, 0.25, 0.604], ["O", "8d", 0.0783, 0.0446, 0.815]], "relaxed_in": "r²SCAN", "starting_structure": "a guess, made by putting other elements into another crystal's structure, with its cell estimated from like compounds, by learned potentials and a fit to DFT's volumes"}, "ground_state": {"method": "r²SCAN", "program": "dft", "energy_above_hull_meV_per_atom": 0, "band_gap_eV": 5.02, "band_gap_with_spin_orbit_eV": 5.02, "magnetic_order": "none"}, "notes_on_the_results": {"on_the_method": {"known_error": "In our tests on 19 crystals other than halides to which it gave over 6 eV, HSE06 missed the measured gap, mostly an edge of absorption, by 0.65 eV on average, and was usually too narrow."}}, "run_times": {"this_property": ["HSE06 single point with band energies (20 atoms, 18 k-points, bands at 6 k-points): 16 s on 32 vCPUs (Intel Xeon).", "HSE06 single point (20 atoms, 12 k-points): 11 s on 16 vCPUs (Intel Xeon).", "HSE06+SOC single point (20 atoms, 12 k-points): 3.4 min on 32 vCPUs (Intel Xeon).", "Together these used 2.0 vCPU-hours."]}}